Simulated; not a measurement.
{"formula": "Ca3YbN2I2", "space_group": "P3m1", "property": "band gap", "method": {"name": "HSE06, without phonons or spin–orbit coupling, but for the values that name the coupling", "program": "dft", "known_error": "In our tests on two compounds of divalent ytterbium, HSE06's gap without spin–orbit coupling was 0.3 and 0.85 eV narrower than the measured one."}, "notes": ["HSE06's band edges were sought on its k-mesh, at points where the ground state's bands lie at or near their edges, and where its own levels pointed to a narrower gap. So a place that symmetry doesn't fix is usually taken from those bands, and is only rough.", "The change that spin–orbit coupling makes to the gap is from HSE06 made self-consistent with it.", "HSE06 puts ytterbium's filled 4f levels too high, so a gap that starts from them is too narrow, and far too narrow with the coupling.", "Coordinates of k are in the reciprocal axes of the conventional cell.", "The remaining notes are on the crystal's structure and ground state.", "r²SCAN binds trivalent Yb too weakly, by about 0.6 eV for each Yb atom beyond its usual error, and divalent YbCl₂ by 0.4, in our tests against measurement.", "r²SCAN puts ytterbium's filled 4f states too high, so the real gap may be much wider than r²SCAN's.", "The ground state's two gaps alone don't show whether spin–orbit coupling has inverted the bands."], "structure": {"cell": {"a": 3.784, "c": 14.497}, "sites": [["Ca", "1a", 0, 0, 0], ["Ca", "1a", 0, 0, 0.3367], ["Ca", "1b", "1/3", "2/3", 0.5016], ["Yb", "1b", "1/3", "2/3", 0.8349], ["N", "1c", "2/3", "1/3", 0.4183], ["N", "1c", "2/3", "1/3", 0.9136], ["I", "1a", 0, 0, 0.6704], ["I", "1b", "1/3", "2/3", 0.1668]], "relaxed_in": "r²SCAN", "starting_structure": "a calculated one from the Open Quantum Materials Database"}, "values": {"band_gap_eV": 1.76, "gap_type": "indirect", "valence_top_at": "near k = (0.29, 0.14, 0.5)", "conduction_bottom_at": "M", "least_direct_gap_eV": 1.8, "least_direct_gap_at": "M", "band_gap_with_spin_orbit_eV": 1.2, "least_direct_gap_with_spin_orbit_eV": 1.24}, "ground_state": {"method": "r²SCAN", "program": "dft", "energy_above_hull_meV_per_atom": 46, "band_gap_eV": 0.29, "band_gap_with_spin_orbit_eV": 0.06, "magnetic_order": "none"}, "run_times": {"this_property": ["HSE06 single point with band energies (8 atoms, 98 k-points, bands at 5 k-points): 1.9 min on 16 vCPUs (Intel Xeon).", "HSE06+SOC single point with band energies (8 atoms, 98 k-points, bands at 2 k-points): 13 min on 16 vCPUs (Intel Xeon).", "Together these used 4.0 vCPU-hours."]}}